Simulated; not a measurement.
{"formula": "Co4Ni2Rh3", "space_group": "C2/m", "property": "orbital make-up of the electronic states", "method": {"name": "r²SCAN, with Löwdin's projections of the states", "program": "our DFT code", "known_error": "In our tests on 61 crystals, our DFT code and VASP agreed within 0.05 eV on a centre and 1 point on a share nine times in ten, but another choice of orbitals often changes a share by 10 to 60% of itself, and typically moves a centre by 0.1 eV, or by 0.3 for an early metal's d and 0.7 for a metal's p."}, "notes": ["Our DFT code projects the states on free atoms' orbitals, made orthogonal by Löwdin's method, and our own script averages over energy, so counts and shares are approximate.", "A shell's centre is the mean energy of the middle 80% of its filled states, over all its element's atoms, and its marks are the means around their 10% and 90% points. Its count includes its share of the bonds, so a formally empty shell has one too.", "Energies are from the Fermi level, and states are counted down to −12 eV. A shell may have gaps between its marks, so its centre is a mean and needn't be a level. Weight in a distant band can pull a mark far out, and the centre too.", "Densities of states are of both spins, and are converged to about 5%, except beside narrow peaks and in dips. Those at the Fermi level are averaged over about 0.1 eV, so beside a steep edge they take in its tail.", "The rest of the states lies in shells that aren't named, such as most elements' outer s, or in no orbital, as between the atoms. Most metals' empty p shells aren't projected on, so their neighbours' counts and shares take in part of that weight.", "The remaining notes are on the crystal's structure and ground state.", "r²SCAN puts the magnetic metals Cr, Fe and Co too low in energy beside many of their compounds, so one that has been made can seem unstable, most of all where that element is among its competing phases.", "r²SCAN can give a metal moments that are too large, or that the real one lacks, and can choose the wrong order."], "caution": "The crystal's structure or ground state is in some doubt; see the notes after the results.", "structure": {"cell": {"a": 10.545, "b": 3.673, "c": 5.85, "beta": 107.99}, "sites": [["Co", "4i", 0.1142, 0, 0.6648], ["Co", "4i", 0.3233, 0, 0.9933], ["Ni", "4i", 0.2264, 0, 0.3326], ["Rh", "2a", 0, 0, 0], ["Rh", "4i", 0.4425, 0, 0.6658]], "relaxed_in": "r²SCAN", "starting_structure": "a calculated one from the Alexandria database"}, "values": {"filled_shells": {"Co 3d": {"electrons_per_atom": 7.7, "centre_eV": -2.94, "lower_mark_eV": -5.0, "upper_mark_eV": -0.8}, "Ni 3d": {"electrons_per_atom": 8.8, "centre_eV": -2.27, "lower_mark_eV": -4.3, "upper_mark_eV": -0.7}, "Rh 4d": {"electrons_per_atom": 8.3, "centre_eV": -3.1, "lower_mark_eV": -5.4, "upper_mark_eV": -0.7}}, "states_at_the_fermi_level_per_eV_per_atom": 0.96, "mean_states_per_eV_per_atom_in_ranges_from_the_fermi_level": {"−1.5 to 0 eV": 1.35, "−0.3 to 0 eV": 0.99, "0 to 0.3 eV": 0.97, "0 to 1.5 eV": 1.04}, "shares_at_the_fermi_level_percent": {"Co 3d": 43, "Rh 4d": 29, "Ni 3d": 19, "the rest": 9}, "states_at_the_fermi_level_per_eV_per_atom_of_its_element": {"Co 3d": 0.93, "Ni 3d": 0.81, "Rh 4d": 0.85}}, "ground_state": {"method": "r²SCAN", "program": "our DFT code", "energy_above_hull_meV_per_atom": 54, "magnetic_order": "ferromagnetic"}, "notes_on_the_results": {"notes": ["Within 1.5 eV of the Fermi level the density of states, per eV and atom and averaged over about 0.1 eV, is highest (1.82) at the lower end of that range. Within 1.5 eV of the Fermi level it is lowest (0.41) at the upper end of that range.", "The remaining notes are on the crystal's structure and ground state.", "The ground state leaves out spin–orbit coupling, which is strong on Rh, and can change or remove the moments, and with them the order and any gap."]}, "run_times": {"this_property": ["Our DFT code, r²SCAN single point with density of states (9 atoms, 700 k-points, 4,332-point k-mesh for the density of states, spin-polarised): 2.4 min on 16 vCPUs (AMD EPYC)."]}}